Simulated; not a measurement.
{"formula": "Zr3PtO", "space_group": "Cmcm", "property": "relaxed structure and formation energy", "method": {"name": "r²SCAN", "program": "dft", "known_error": "On compounds other than oxides and halides in our tests, it missed measured formation enthalpies by 0.06 eV per atom and volumes by 1.6% on average. Its competing phases and elements may have used any of our builds. Put on one zero, their energies agreed within 0.13 meV per atom in nine of ten, but about one magnetic run in fifty ended in another state."}, "notes": ["A learned potential took the relaxation's first steps, and DFT finished it. No distortion of lower symmetry was looked for, except any that an order of spins or orbitals brings, so the crystal may be unstable against one.", "The values with spin–orbit coupling rest on a further run, with no atom moved. All the others leave it out.", "The hull is built from a list of measured and predicted phases of these elements, in the same method. Most of those were relaxed by a learned potential and then loosely by DFT, which in a few left the potential's cell as it was.", "In our tests the cohesive energies of 22 transition metals missed by 0.4 eV per atom on average, and a compound carries its elements' errors in proportion.", "The states at the Fermi level are averaged over about 0.1 eV.", "A label such as Zr1 counts that element's sites, in the structure's order.", "The formation energy is relative to ω-Zr (lower in r²SCAN than its usual form), fcc Pt and O₂ molecules.", "Our list of phases has no other structure of this formula, so none was compared."], "values": {"formation_energy_eV_per_atom": -1.685, "energy_above_hull_meV_per_atom": 0, "cohesive_energy_eV_per_atom": 6.8, "band_gap_eV": 0.0, "states_at_fermi_level_per_eV_per_atom": 0.52, "unenhanced_sommerfeld_coefficient_mJ_per_K2_per_mol_of_atoms": 1.23, "density_g_per_cm3": 9.44, "volume_Å3_per_atom": 17.06, "magnetic_order": "none", "formation_energy_with_spin_orbit_eV_per_atom": -1.685, "band_gap_with_spin_orbit_eV": 0.0, "states_at_fermi_level_with_spin_orbit_per_eV_per_atom": 0.53, "dimensions_of_bonding": 3, "is_polar": false, "nearest_neighbours_Å": {"Zr–O": 2.3, "Zr–Pt": 2.76}, "neighbours": {"Zr1": "2 O at 2.33 Å (149° apart), 3 Pt (2 at 2.82 and 1 at 3.34 Å) and 10 Zr (4 at 3.23, 4 at 3.31 and 2 at 3.41 Å)", "Zr2": "2 O at 2.30 Å (96° apart), 3 Pt (2 at 2.76 and 1 at 3.05 Å) and 10 Zr at 3.08 to 3.55 Å", "Pt": "9 Zr at 2.76 to 3.34 Å", "O": "6 Zr (4 at 2.30 and 2 at 2.33 Å) [OZr₆ octahedron, angles 84 to 96°]"}, "shortest_distances_of_other_pairs_Å": {"Pt–Pt": 3.41}, "lowest_mixture_of_other_formulas": [{"formula": "Zr2O", "space_group": "P-31m", "share_of_atoms": 0.6, "formation_energy_eV_per_atom": -1.985, "structure_is_from": "OQMD"}, {"formula": "ZrPt", "space_group": "Cmcm", "share_of_atoms": 0.4, "formation_energy_eV_per_atom": -1.207, "structure_is_from": "the Materials Project"}], "energy_above_that_mixture_meV_per_atom": -11}, "structure": {"cell": {"a": 3.406, "b": 11.17, "c": 8.968}, "sites": [["Zr", "4c", 0, 0.0556, 0.25], ["Zr", "8f", 0, 0.3686, 0.0522], ["Pt", "4c", 0, 0.7567, 0.25], ["O", "4a", 0, 0, 0]], "relaxed_in": "r²SCAN", "before_relaxation": {"source": "a calculated one from the Open Quantum Materials Database", "space_group": "Cmcm", "cell": {"a": 3.425, "b": 11.184, "c": 9.006}, "sites": [["Zr", "4c", 0, 0.0543, 0.25], ["Zr", "8f", 0, 0.3682, 0.0518], ["Pt", "4c", 0, 0.7556, 0.25], ["O", "4a", 0, 0, 0]]}}, "notes_on_the_results": {"notes": ["The relaxed crystal is itself among the listed phases, one from Alexandria.", "No lower state came from starting with parallel spins."]}, "run_times": {"relaxation_and_ground_state": ["The learned potential PET-MAD, first guess at the structure, which DFT may not use (10 atoms): 14 s on 4 vCPUs (AMD EPYC).", "r²SCAN single point, 5 runs (10 atoms): from 10 s (192 k-points, light settings) to 27 s (576 k-points) on 4 vCPUs (AMD EPYC), summing to 95 s.", "r²SCAN relaxation (10 atoms, 288 k-points, 6 steps): 16 s on 16 vCPUs (Intel Xeon).", "r²SCAN single point with band energies (10 atoms, 288 k-points, bands at 238 k-points): 12 s on 16 vCPUs (AMD EPYC).", "r²SCAN single point with density of states (10 atoms, 108 k-points, 864-point k-mesh for the density of states): 12 s on 16 vCPUs (AMD EPYC).", "r²SCAN+SOC single point with density of states (10 atoms, 108 k-points, 864-point k-mesh for the density of states): 30 s on 16 vCPUs (AMD EPYC).", "Together these used 26 vCPU-minutes."]}}